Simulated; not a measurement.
{"formula": "Pt5PbSi", "space_group": "P4/mmm", "property": "Seebeck coefficient against doping and temperature", "of": {"carriers": "holes"}, "method": {"name": "Boltzmann equation at a constant relaxation time, on HSE06's bands with spin–orbit coupling, as our own script fitted them to its levels and r²SCAN's", "program": "The DFT code and BoltzTraP2 26.3.1", "known_error": "In our tests on five undoped semimetals at 300 K, it had the wrong sign in two, and missed the measured coefficients by 8 to 79 μV/K, while it gave another, Fe₂VAl, a false gap of about 1 eV. In later tests with the DFT code on ScAs and WSi₂, whose bands overlap by over 1 eV, it had the right signs, and missed their small coefficients by up to 7 μV/K. Our only test on a doped crystal whose bands overlap by over 0.1 eV in r²SCAN was Cu₃SbSe₄, which is really a semiconductor, and there it missed measured coefficients by up to 370 μV/K."}, "notes": ["Each mass is that of one parabolic band with as many holes and the same conductivity or Seebeck coefficient. Those are of the holes alone, and count the undoped crystal's own among them.", "The values without an axis are for grains of all orientations side by side.", "While one sign of carrier conducts, the coefficient depends on how the relaxation time changes with energy, and not on its length. The second set of values has scattering in proportion to the density of states, which in doped crystals missed measurements by more, nearly always falling short, and sometimes had the wrong sign. Among undoped semimetals it had the measured sign in CoSi, NbP, NbAs, TaAs and ScAs, but on r²SCAN's bands not in Fe₂VAl.", "Doping only moves the Fermi level in the static crystal's bands, which is crude at 10²¹ per cm³. Phonon drag and polarons are left out, and whether the crystal can be so doped or so heated isn't calculated."], "caution": "Some of these results are doubtful; see the notes after them.", "structure": {"cell": {"a": 3.994, "c": 7.219}, "sites": [["Pt", "1a", 0, 0, 0], ["Pt", "4i", 0, 0.5, 0.3033], ["Pb", "1c", 0.5, 0.5, 0], ["Si", "1b", 0, 0, 0.5]], "relaxed_in": "r²SCAN", "starting_structure": "a calculated one from the Materials Project"}, "values": {"net_doping_per_cm3": [1e+18, 1e+19, 1e+20, 1e+21], "seebeck_coefficient_microvolt_per_K": {"300 K": [0, 0, 1, 3], "600 K": [1, 1, 1, 6], "900 K": [-1, -1, 0, 9]}, "seebeck_coefficient_with_scattering_by_density_of_states_microvolt_per_K": {"300 K": [11, 11, 12, -2], "600 K": [9, 9, 9, -5], "900 K": [3, 3, 3, -9]}, "seebeck_coefficient_by_axis_microvolt_per_K": {"a": {"300 K": [12, 12, 12, 10], "600 K": [22, 22, 22, 20], "900 K": [26, 26, 27, 31]}, "c": {"300 K": [-13, -13, -13, -9], "600 K": [-23, -23, -23, -19], "900 K": [-32, -32, -32, -26]}}, "conductivity_over_relaxation_time_1e18_per_ohm_m_s": {"300 K": [140, 140, 140, 150], "600 K": [140, 140, 140, 150], "900 K": [150, 150, 150, 150]}, "conductivity_over_relaxation_time_by_axis_1e18_per_ohm_m_s": {"a": {"300 K": [110, 110, 120, 140], "600 K": [110, 120, 120, 140], "900 K": [120, 120, 120, 140]}, "c": {"300 K": [200, 200, 200, 170], "600 K": [200, 200, 200, 170], "900 K": [210, 210, 200, 170]}}, "undoped_seebeck_coefficient_microvolt_per_K": {"300 K": 0, "600 K": 1, "900 K": -1}, "undoped_seebeck_coefficient_with_scattering_by_density_of_states_microvolt_per_K": {"300 K": 11, "600 K": 9, "900 K": 3}, "undoped_seebeck_coefficient_by_axis_microvolt_per_K": {"a": {"300 K": 12, "600 K": 22, "900 K": 26}, "c": {"300 K": -13, "600 K": -23, "900 K": -32}}, "undoped_conductivity_over_relaxation_time_1e18_per_ohm_m_s": {"300 K": 140, "600 K": 140, "900 K": 150}, "undoped_conductivity_over_relaxation_time_by_axis_1e18_per_ohm_m_s": {"a": {"300 K": 110, "600 K": 110, "900 K": 120}, "c": {"300 K": 200, "600 K": 200, "900 K": 210}}, "undoped_carriers_of_each_sign_per_cm3": {"300 K": 1e+21, "600 K": 1e+21, "900 K": 1.1e+21}, "fermi_level_below_the_valence_band_top_eV": {"300 K": [1.22, 1.22, 1.23, 1.35], "600 K": [1.22, 1.22, 1.23, 1.35], "900 K": [1.22, 1.22, 1.23, 1.34]}, "conductivity_mass_in_electron_masses": {"300 K": [0.39, 0.39, 0.4, 0.44], "600 K": [0.4, 0.4, 0.4, 0.45], "900 K": [0.42, 0.42, 0.42, 0.47]}, "seebeck_mass_in_electron_masses": {"300 K": [0.76, 0.76, 0.76, 0.69], "600 K": [0.72, 0.72, 0.73, 0.73], "900 K": [0.71, 0.71, 0.72, 0.8]}, "highest_power_factor_over_relaxation_time_1e10_W_per_m_K2_s": {"300 K": 0.17, "600 K": 0.46, "900 K": 1.2}, "doping_at_that_power_factor_per_cm3": {"300 K": 8e+20, "600 K": 1e+21, "900 K": 1e+21}, "seebeck_coefficient_at_that_power_factor_microvolt_per_K": {"300 K": 3, "600 K": 6, "900 K": 9}, "overlap_of_these_bands_eV": 1.68}, "ground_state": {"method": "r²SCAN", "program": "dft", "energy_above_hull_meV_per_atom": 16, "magnetic_order": "none"}, "notes_on_the_results": {"notes": ["The bands are r²SCAN's, corrected by a fit to HSE06's own levels at 54 k-points. Near the edges the fit misses a point that is left out of it by about 10 meV, on average.", "The bands have an overlap of 1.68 eV, against an overlap of 1.29 eV in r²SCAN with spin–orbit coupling. A narrow gap or an overlap can change much with the method, and these results with it.", "Within 0.3 eV of their top, the valence bands have maxima at Z (one valley). Valleys with a barrier of under 15 meV between them count as one.", "BoltzTraP2 interpolated the bands from 809 k-points that symmetry leaves distinct, and misses further points in and around the overlap by about 9 meV.", "If the real crystal has a gap, even HSE06 may leave it too narrow or closed, since the structure was relaxed without one, which can move the bonds that set it.", "The undoped crystal's own electrons and holes change the coefficient by 10 μV/K or more up to 10²¹ per cm³ at 300 K, up to 10²¹ at 600 K and up to 10²¹ at 900 K, and the second set's often at heavier doping and lower temperature too. Those values, of which some even have their sign reversed, hang on the overlap, and on giving electrons and holes the same relaxation time.", "The undoped values hang on the overlap, and the coefficient above all on the assumption that electrons and holes have the same relaxation time. At 900 K the two sets disagree even in its sign, so the bands alone don't settle it.", "The highest power factor is sought among the dopings of 10¹⁷ to 10²¹ per cm³ that give the coefficient the carriers' own sign, and leave the Fermi level within 0.5 eV of the overlap. At 600 and 900 K it is still rising at one of those limits. At 300, 600 and 900 K its coefficient is under 100 μV/K in size, so the carriers' own conduction of heat would leave a poor thermoelectric."]}, "run_times": {"this_property": ["r²SCAN+SOC single point with band energies, 11 runs (7 atoms, 432 k-points): from 10 s (bands at 12 k-points) to 23 s (bands at 131 k-points) on 16 vCPUs (AMD EPYC), summing to 3.1 min.", "Gaussian-process model of a hybrid's correction to the bands, 4 runs: 1 s each on 4 vCPUs (Intel Xeon), summing to 4 s.", "HSE06+SOC single point with band energies, 4 runs (7 atoms, 75 k-points, light settings): from 41 s (bands at 9 k-points) to 63 s (bands at 12 k-points) on 16 vCPUs (AMD EPYC), summing to 3.3 min.", "BoltzTraP2, band interpolation and Boltzmann transport (7 atoms, 13 bands, 809 irreducible k-points): 30 s on 4 vCPUs (Intel Xeon).", "BoltzTraP2, band interpolation and search for valleys (7 atoms, 13 bands, 809 irreducible k-points): 24 s on 4 vCPUs (Intel Xeon).", "Together these used 1.8 vCPU-hours."]}}